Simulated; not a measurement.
{"formula": "Tl2SrUS4", "space_group": "P2/m", "property": "band gap", "method": {"name": "HSE06, without phonons or spin–orbit coupling", "program": "dft", "known_error": "We have no test on such magnets, and in our tests on four magnetic dioxides of actinides HSE06 missed the measured gap by 0.3 eV on average."}, "notes": ["Whether the gap is direct is judged in the zone of the magnetic cell, which is twice as large as the crystal's primitive cell and folds its bands.", "Spin–orbit coupling, which is left out, may narrow this gap.", "In our tests on 202 insulators with thallium, it took 0.15 eV off the gap in the median, and up to 1.0.", "HSE06 with spin–orbit coupling isn't set up here for magnets.", "The remaining notes are on the crystal's structure and ground state.", "A partly filled 5f shell has several states in r²SCAN, and a calculation can end in one that is up to 0.1 eV per atom above the lowest, with another gap and another ranking of the magnetic orders.", "The ground state's moments on uranium are the spins alone, without the orbital moments that spin–orbit coupling brings. The real moments on uranium, and their order, may be quite different, or they may vanish.", "r²SCAN puts the filled 5f levels of uranium too high and the empty ones too low, so the real gap may be much wider than r²SCAN's.", "The ground state's two gaps alone don't show whether spin–orbit coupling has inverted the bands.", "r²SCAN+rVV10 can choose the wrong magnetic order, or give one to a crystal that really has none."], "structure": {"cell": {"a": 7.208, "b": 4.17, "c": 7.752, "beta": 108.03}, "sites": [["Tl", "1a", 0, 0, 0], ["Tl", "1e", 0.5, 0.5, 0], ["Sr", "1f", 0, 0.5, 0.5], ["U", "1g", 0.5, 0, 0.5], ["S", "2m", 0.265, 0, 0.706], ["S", "2n", 0.2853, 0.5, 0.2967]], "relaxed_in": "r²SCAN+rVV10", "starting_structure": "a calculated one from the Alexandria database"}, "values": {"band_gap_eV": 1.98, "gap_type": "indirect", "least_direct_gap_eV": 2.49, "band_gap_with_spin_orbit_eV": null}, "ground_state": {"method": "r²SCAN+rVV10", "program": "dft", "energy_above_hull_meV_per_atom": 33, "band_gap_eV": 0.51, "band_gap_with_spin_orbit_eV": 0.33, "magnetic_order": "antiferromagnetic"}, "run_times": {"this_property": ["HSE06 single point with band energies, 2 runs (16 atoms, 18 k-points, bands at 7 k-points, spin-polarised): 8.5 to 26 min each on 16 vCPUs (Intel Xeon).", "PBEsol+U single point, 2 runs (16 atoms, 6 k-points, spin-polarised): 23 s to 2.3 min each on 4 vCPUs (Intel Xeon).", "PBEsol+U search for the lowest filling of the orbitals (16 atoms, 6 k-points, spin-polarised, light settings): 6.8 min on 4 vCPUs (Intel Xeon).", "Together these used 9.9 vCPU-hours."]}}